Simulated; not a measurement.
{"formula": "Sr2Pd6PTe", "space_group": "Pmmn", "property": "plasma frequency and Fermi velocity", "method": {"name": "r²SCAN", "program": "The DFT code and BoltzTraP2 26.3.1", "known_error": "In our tests on 28 metals, its plasma frequencies missed the measured ones by 13% in the median and were mostly too high, most of all in the magnets Fe and FeSn, at 1.7 and 2.6 times the measured."}, "notes": ["BoltzTraP2 interpolated the bands from 236 irreducible k-points. The sums over the Fermi surface are at 300 K, without spin–orbit coupling. The plasma frequency is Drude's, unscreened. All electrons are taken to have one mean free path λ, which isn't calculated. Correlations that make electrons heavier are left out."], "values": {"plasma_frequency_eV": 2.94, "rms_fermi_velocity_1e5_m_per_s": 4.51, "resistivity_times_mean_free_path_1e-16_ohm_m2": 27.9, "lowest_plasma_frequency_eV": 1.76, "highest_plasma_frequency_eV": 3.47, "resistivity_times_mean_free_path_along_best_axis_1e-16_ohm_m2": 20.8, "resistivity_times_mean_free_path_along_worst_axis_1e-16_ohm_m2": 63.4}, "structure": {"origin_choice": 2, "cell": {"a": 5.713, "b": 8.993, "c": 8.171}, "sites": [["Sr", "4e", 0.25, 0.0113, 0.2292], ["Pd", "4e", 0.25, 0.0048, 0.6174], ["Pd", "4f", 0.0098, 0.25, 0.9526], ["Pd", "4f", 0.5062, 0.25, 0.5056], ["P", "2a", 0.25, 0.25, 0.726], ["Te", "2b", 0.25, 0.75, 0.7843]], "relaxed_in": "r²SCAN", "starting_structure": "a calculated one from the Alexandria database"}, "ground_state": {"method": "r²SCAN", "program": "dft", "energy_above_hull_meV_per_atom": 96, "magnetic_order": "none"}, "notes_on_the_results": {"notes": ["The plasma frequency is 3.47 eV along b, 3.30 along a and 1.76 along c, with a root mean square of 2.94. On their own k-mesh, these sums have 0.34 states per eV and atom at the Fermi level.", "The resistivity times λ is 20.8 × 10⁻¹⁶ Ω m² along b, 22.9 along a and 63.4 along c, with a harmonic mean of 27.9."]}, "run_times": {"this_property": ["r²SCAN single point with band energies, 5 runs (20 atoms, 120 k-points): from 24 s (bands at 45 k-points) to 81 s (bands at 320 k-points) on 16 vCPUs (Intel Xeon), summing to 4.3 min.", "BoltzTraP2, band interpolation and Boltzmann transport, 3 runs (20 atoms, 8 bands): from 3 s (45 irreducible k-points) to 3 s (236 irreducible k-points) on 4 vCPUs (Intel Xeon), summing to 9 s.", "Together these used 70 vCPU-minutes."]}}